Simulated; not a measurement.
{"formula": "Cu2GeO4", "space_group": "I4_1/amd", "property": "pair of antisites", "of": {"defect": "Cu and Ge on each other's sites", "charge": 0}, "method": {"name": "r²SCAN supercell, relaxed in a fixed cell", "program": "dft", "known_error": "It wasn't checked against measurement; in seven tests a larger cell changed it by up to 0.34 eV, and may change it by more where the two atoms aren't neighbours or leave their sites."}, "notes": ["Two nearby atoms of unlike elements, from among Cu and Ge, were exchanged in an antiferromagnetic supercell of 112 atoms that repeats every 11.1 Å, and all atoms were relaxed in the fixed cell.", "Only the neutral defect was calculated, though in a crystal with a gap a charged one may cost less.", "The remaining notes are on the crystal's structure and ground state.", "r²SCAN can choose the wrong magnetic order, or give one to a crystal that really has none."], "caution": "The crystal's structure or ground state is in some doubt; see the notes after the results.", "values": {"energy_to_exchange_two_nearby_atoms_eV": 2.56}, "structure": {"origin_choice": 2, "cell": {"a": 5.557, "c": 9.805}, "sites": [["Cu", "8c", 0, 0, 0], ["Ge", "4b", 0, 0.25, 0.375], ["O", "16h", 0, 0.0094, 0.73]], "relaxed_in": "r²SCAN", "starting_structure": "a calculated one from the Materials Project"}, "ground_state": {"method": "r²SCAN", "program": "dft", "energy_above_hull_meV_per_atom": 42, "magnetic_order": "antiferromagnetic"}, "notes_on_the_results": {"notes": ["The cheapest pair is Cu–Ge (3.34 Å), whose exchange takes 2.56 eV.", "The mean distance to the atoms that were nearest to each site goes from 1.94 to 1.85 Å with Ge on Cu's site (4 O, which end at 1.74 to 1.92 Å) and from 1.77 to 2.02 Å with Cu on Ge's site (4 O, which end at 1.87 to 2.46 Å). The distances that shorten by 0.4 Å or more, to under 3.6 Å, are 1 Ge–O from 2.65 to 1.93 Å, 1 Ge–Ge from 3.93 to 3.45 Å and 2 O–O from 3.42 to 2.95 Å.", "The exchanged atoms' moments: Cu +0.5 μB, against +0.7 on its own site. Each is counted in a sphere whose size follows the atom's shortest bond, so part of a change can come from that. The crystal's gap in r²SCAN is 1.59 eV, and the swap leaves 5.0 electrons in it, about 0.5 eV above the valence band. Its empty levels lie down to about 0.2 eV under the conduction band, and further filled levels lie up to about 0.3 eV above the valence band.", "A learned potential (PET-OMat) gave DFT its first guesses. It also pushed the atoms around this pair to look for other minima, and the lowest that it reached in that way led DFT to the form that counts. Also relaxed: another Cu–Ge (3.34 Å) from a pushed guess, 0.04 eV higher; Cu–Ge (3.34 Å) from its first guess, 0.10 eV higher; another Cu–Ge (3.34 Å) from its first guess, 0.10 eV higher.", "The remaining notes are on the crystal's structure and ground state.", "Without a U, the gap in r²SCAN of a compound with moments on an open d shell can be several times too narrow."]}, "run_times": {"this_property": ["The learned potential PET-OMat, relaxations of a supercell with an antisite pair (112 atoms, 2 defect positions): 54 s on 16 vCPUs (AMD EPYC).", "r²SCAN relaxation in a fixed cell, 5 runs (112 atoms, 9 k-points, spin-polarised): from 3.1 min (5 steps) to 5.5 min (8 steps) on 16 vCPUs (AMD EPYC), summing to 21 min.", "r²SCAN single point, 9 runs (spin-polarised): from 15 s (28 atoms, 64 k-points) to 4.1 min (112 atoms, 9 k-points) on 16 vCPUs, summing to 29 min.", "r²SCAN single point (28 atoms, 36 k-points, spin-polarised): 34 s on 4 vCPUs (AMD EPYC).", "Together these used 13 vCPU-hours.", "Its runs, timed or not, include those on the perfect crystal."]}}